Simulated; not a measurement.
{"series": "Mg in place of Al at the interfaces of CuAl2 (θ phase)", "what_changes": "the other material or the faces that meet", "about": "These values are gathered from the members' own records, and the series may have further members that aren't given here. A pair of members is compared in the methods that have both. The methods disagree on it if two put it in opposite orders, each by more than any stated margin, and it's otherwise too close to tell if one is within that margin. Signs are counted likewise. A percentage is null where the mean size is within the margin. Agreement between methods doesn't show that they're right.", "quantities": [{"quantity": "segregation energy, in eV: the guest's lowest form at the interface less its lowest in the bulk, so negative where it's bound", "methods_and_checks": [{"for": ["coincidence interface of Al-terminated θ-CuAl2(001) with two sheets of graphene"], "about": "r²SCAN+rVV10 relaxations, from a learned potential's search, with the other methods as single points on those structures, scaled to their own lattices. They're at 0 K, with one guest in a small periodic cell. A guest is kept to its named sort of site, in the bulk too, though it may prefer another. In our tests on 6 cases at interfaces, twice the area moved the lowest segregation energy by 0.04 eV on average (8% of the mean size, and at most 0.11 eV), and the change in the work of separation by 0.07 eV on average (8% of the mean size, and at most 0.18 eV). Harder searches on other potentials found a form over 0.05 eV lower, in the bulk or at the interface, in none of 20 random cases, and on the faces in 4 of 20. None of those tests had a compound wire or SiO2. Too few measurements could be compared to pass or fail our segregation energies at interfaces. Against the only one, a loosely measured enthalpy at Al's interface with Al₂O₃, r²SCAN bound the guest too weakly, by 57% of the measured size."}, {"for": ["coincidence interface of Al-terminated θ-CuAl2(001) with TiN(001)"], "about": "r²SCAN relaxations, from a learned potential's search, with the other methods as single points on those structures, scaled to their own lattices. They're at 0 K, with one guest in a small periodic cell. A guest is kept to its named sort of site, in the bulk too, though it may prefer another. In our tests on 6 cases at interfaces, twice the area moved the lowest segregation energy by 0.04 eV on average (8% of the mean size, and at most 0.11 eV), and the change in the work of separation by 0.07 eV on average (8% of the mean size, and at most 0.18 eV). Harder searches on other potentials found a form over 0.05 eV lower, in the bulk or at the interface, in none of 20 random cases, and on the faces in 4 of 20. None of those tests had a compound wire or SiO2. Too few measurements could be compared to pass or fail our segregation energies at interfaces. Against the only one, a loosely measured enthalpy at Al's interface with Al₂O₃, r²SCAN bound the guest too weakly, by 57% of the measured size."}], "members": [{"member": "coincidence interface of Al-terminated θ-CuAl2(001) with two sheets of graphene", "note": "In RPBE+D4, at the interface, the program questioned a state or an energy (dispersion_reference_change).", "r²SCAN+rVV10": -0.4, "rev-vdW-DF2": -0.35, "RPBE+D4": -0.99}, {"member": "coincidence interface of Al-terminated θ-CuAl2(001) with TiN(001)", "r²SCAN": -0.06, "PBEsol": -0.08, "RPBE": -0.08}]}, {"quantity": "change in the ideal work of separation, in eV for each guest, when the interface is parted into two free faces, with the guest on the face of the wire", "methods_and_checks": [{"for": ["coincidence interface of Al-terminated θ-CuAl2(001) with two sheets of graphene"], "about": "r²SCAN+rVV10 relaxations, from a learned potential's search, with the other methods as single points on those structures, scaled to their own lattices. They're at 0 K, with one guest in a small periodic cell. A guest is kept to its named sort of site, in the bulk too, though it may prefer another. In our tests on 6 cases at interfaces, twice the area moved the lowest segregation energy by 0.04 eV on average (8% of the mean size, and at most 0.11 eV), and the change in the work of separation by 0.07 eV on average (8% of the mean size, and at most 0.18 eV). Harder searches on other potentials found a form over 0.05 eV lower, in the bulk or at the interface, in none of 20 random cases, and on the faces in 4 of 20. None of those tests had a compound wire or SiO2. This sort missed its lab check, of the sign of a guest's effect on adhesion. With the guest in the lowest form that counted on either face, r²SCAN (in some cases r²SCAN+rVV10) had the right sign in 12 of 13 cases where it lowers a measured adhesion, and in 6 of 11 where it raises one (3 of 11 before we found values on oxides' faces unsound, and stopped counting them). With the guest kept on the wire's face those were 9 of 13 and 9 of 11. Most of the measurements are loose, and a bare face can be far more reactive than a real one."}, {"for": ["coincidence interface of Al-terminated θ-CuAl2(001) with TiN(001)"], "about": "r²SCAN relaxations, from a learned potential's search, with the other methods as single points on those structures, scaled to their own lattices. They're at 0 K, with one guest in a small periodic cell. A guest is kept to its named sort of site, in the bulk too, though it may prefer another. In our tests on 6 cases at interfaces, twice the area moved the lowest segregation energy by 0.04 eV on average (8% of the mean size, and at most 0.11 eV), and the change in the work of separation by 0.07 eV on average (8% of the mean size, and at most 0.18 eV). Harder searches on other potentials found a form over 0.05 eV lower, in the bulk or at the interface, in none of 20 random cases, and on the faces in 4 of 20. None of those tests had a compound wire or SiO2. This sort missed its lab check, of the sign of a guest's effect on adhesion. With the guest in the lowest form that counted on either face, r²SCAN (in some cases r²SCAN+rVV10) had the right sign in 12 of 13 cases where it lowers a measured adhesion, and in 6 of 11 where it raises one (3 of 11 before we found values on oxides' faces unsound, and stopped counting them). With the guest kept on the wire's face those were 9 of 13 and 9 of 11. Most of the measurements are loose, and a bare face can be far more reactive than a real one."}], "members": [{"member": "coincidence interface of Al-terminated θ-CuAl2(001) with two sheets of graphene", "note": "In RPBE+D4, at the interface, the program questioned a state or an energy (dispersion_reference_change). In RPBE+D4, on the faces, the program questioned a state or an energy (dispersion_reference_change).", "r²SCAN+rVV10": 0.0, "rev-vdW-DF2": 0.01, "RPBE+D4": 0.05}, {"member": "coincidence interface of Al-terminated θ-CuAl2(001) with TiN(001)", "r²SCAN": -0.32, "PBEsol": -0.34, "RPBE": -0.24}]}, {"quantity": "change in the ideal work of separation, in eV for each guest, when the interface is parted into two free faces, with the guest on the face of the other material", "methods_and_checks": [{"for": ["coincidence interface of Al-terminated θ-CuAl2(001) with two sheets of graphene"], "about": "r²SCAN+rVV10 relaxations, from a learned potential's search, with the other methods as single points on those structures, scaled to their own lattices. They're at 0 K, with one guest in a small periodic cell. A guest is kept to its named sort of site, in the bulk too, though it may prefer another. In our tests on 6 cases at interfaces, twice the area moved the lowest segregation energy by 0.04 eV on average (8% of the mean size, and at most 0.11 eV), and the change in the work of separation by 0.07 eV on average (8% of the mean size, and at most 0.18 eV). Harder searches on other potentials found a form over 0.05 eV lower, in the bulk or at the interface, in none of 20 random cases, and on the faces in 4 of 20. None of those tests had a compound wire or SiO2. This sort missed its lab check, of the sign of a guest's effect on adhesion. With the guest in the lowest form that counted on either face, r²SCAN (in some cases r²SCAN+rVV10) had the right sign in 12 of 13 cases where it lowers a measured adhesion, and in 6 of 11 where it raises one (3 of 11 before we found values on oxides' faces unsound, and stopped counting them). With the guest kept on the wire's face those were 9 of 13 and 9 of 11. Most of the measurements are loose, and a bare face can be far more reactive than a real one."}, {"for": ["coincidence interface of Al-terminated θ-CuAl2(001) with TiN(001)"], "about": "r²SCAN relaxations, from a learned potential's search, with the other methods as single points on those structures, scaled to their own lattices. They're at 0 K, with one guest in a small periodic cell. A guest is kept to its named sort of site, in the bulk too, though it may prefer another. In our tests on 6 cases at interfaces, twice the area moved the lowest segregation energy by 0.04 eV on average (8% of the mean size, and at most 0.11 eV), and the change in the work of separation by 0.07 eV on average (8% of the mean size, and at most 0.18 eV). Harder searches on other potentials found a form over 0.05 eV lower, in the bulk or at the interface, in none of 20 random cases, and on the faces in 4 of 20. None of those tests had a compound wire or SiO2. This sort missed its lab check, of the sign of a guest's effect on adhesion. With the guest in the lowest form that counted on either face, r²SCAN (in some cases r²SCAN+rVV10) had the right sign in 12 of 13 cases where it lowers a measured adhesion, and in 6 of 11 where it raises one (3 of 11 before we found values on oxides' faces unsound, and stopped counting them). With the guest kept on the wire's face those were 9 of 13 and 9 of 11. Most of the measurements are loose, and a bare face can be far more reactive than a real one."}], "members": [{"member": "coincidence interface of Al-terminated θ-CuAl2(001) with two sheets of graphene", "note": "In RPBE+D4, at the interface, the program questioned a state or an energy (dispersion_reference_change). In RPBE+D4, on the faces, the program questioned a state or an energy (dispersion_reference_change).", "r²SCAN+rVV10": 2.76, "rev-vdW-DF2": 2.18, "RPBE+D4": 2.34}, {"member": "coincidence interface of Al-terminated θ-CuAl2(001) with TiN(001)", "r²SCAN": 1.82, "PBEsol": 1.77, "RPBE": 1.73}]}]}